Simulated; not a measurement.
{"formula": "NaCaBr3", "space_group": "R-3", "property": "refractive index and optical absorption", "method": {"name": "r²SCAN+rVV10 by independent particles, moved to HSE06's gap, without excitons, local fields, phonons or spin–orbit coupling", "program": "dft", "known_error": "In our tests on 54 crystals with direct gaps over 1.2 eV, it missed the refractive index measured below the gap by 3% on average, while Abbe numbers were about a quarter too high, and absorption near the edge was often only half the measured."}, "notes": ["The onsets rest on HSE06's gap, which is too narrow in such halides, and leave out excitons, which lower a real edge and so take back part of that error. In our tests on five, that gap lay from 1.5 eV under the measured edge of absorption to 0.3 above it.", "The remaining notes are on the crystal's structure and ground state.", "The gap of a halide in r²SCAN+rVV10 is typically 25 to 35% too narrow, by our tests."], "caution": "Some of these results are doubtful; see the notes after them.", "structure": {"cell": {"a": 7.301, "c": 19.821}, "sites": [["Na", "6c", 0, 0, 0.1486], ["Ca", "6c", 0, 0, 0.3434], ["Br", "18f", 0.0105, 0.314, 0.2505]], "relaxed_in": "r²SCAN+rVV10", "starting_structure": "a calculated one, made by putting other elements into a structure from the Materials Project or the Crystallography Open Database and relaxing it with the learned potential PET-OMat"}, "values": {"refractive_index_at_long_wavelengths": 1.73, "electronic_permittivity": 2.99, "refractive_index_at_589_nm": 1.76, "refractive_index_at_589_nm_by_polarisation": {"across c": 1.76, "along c": 1.75}, "birefringence_at_long_wavelengths": 0.006, "birefringence_at_589_nm": 0.007, "abbe_number": 35, "onset_of_direct_absorption_at_1_per_μm_eV": 5.93, "onset_above_band_gap_eV": 0.07, "onset_of_direct_absorption_at_10_per_μm_eV": 6.43, "direct_absorption_at_589_nm_per_μm": 0, "efficiency_of_an_ideal_solar_cell_0.5_μm_thick_by_direct_absorption_percent": 0.0}, "ground_state": {"method": "r²SCAN+rVV10", "program": "dft", "energy_above_hull_meV_per_atom": 6, "magnetic_order": "none"}, "notes_on_the_results": {"notes": ["Every transition is moved up by 0.54 eV, which makes the least direct gap 5.86 eV, as in HSE06. That is also its band gap.", "The transition across r²SCAN+rVV10's least direct gap, at Γ, is allowed: its Kane energy 2|p|²/m is 3.28 eV, as a mean over polarisations (0.00 across c and 9.9 along c). Another strong transition lies only 0.09 eV higher, and isn't counted.", "Some polarisation reaches 1 per μm at 5.87 eV, and at 5.96 eV all of them do, a spread of 0.08 eV. By axis, it is first reached at 5.96 eV across c and 5.87 eV along c.", "Up to 13 eV, the mean ε₂, smoothed by 0.1 eV, has peaks of 4.8 at 7.0 eV, 4.4 at 7.5 eV, 5.1 at 8.6 eV and 3.1 at 12.1 eV.", "Spin–orbit coupling, which is left out, narrows the least direct gap by 0.15 eV, and may move the onsets by as much."]}, "run_times": {"this_property": ["HSE06 single point with band energies (10 atoms, 16 k-points, bands at 2 k-points): 6 s on 16 vCPUs (AMD EPYC 9R45).", "r²SCAN+rVV10 single point with independent-particle optics (10 atoms, 4×4×4 k-mesh, 104 bands, k·p interpolation between the k-points): 71 s on 4 vCPUs (Intel Xeon).", "r²SCAN+rVV10 single point with independent-particle optics (10 atoms, 4×4×4 k-mesh, 1 k-point for the optics, 40 empty bands): 43 s on 4 vCPUs (Intel Xeon).", "Together these used 9.2 vCPU-minutes."]}}